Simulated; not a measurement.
{"formula": "MgHf2Co2Ir2Al", "space_group": "P-4m2", "property": "orbital make-up of the electronic states", "method": {"name": "r²SCAN, with Löwdin's projections of the states", "program": "our DFT code", "known_error": "In our tests on 61 crystals, our DFT code and VASP agreed within 0.05 eV on a centre and 1 point on a share nine times in ten, but another choice of orbitals often changes a share by 10 to 60% of itself, and typically moves a centre by 0.1 eV, or by 0.3 for an early metal's d and 0.7 for a metal's p."}, "notes": ["Our DFT code projects the states on free atoms' orbitals, made orthogonal by Löwdin's method, and our own script averages over energy, so counts and shares are approximate.", "A shell's centre is the mean energy of the middle 80% of its filled states, over all its element's atoms, and its marks are the means around their 10% and 90% points. Its count includes its share of the bonds, so a formally empty shell has one too.", "Energies are from the Fermi level, and states are counted down to −12 eV, or −17 for Hf 5d and Al 3p. A shell may have gaps between its marks, so its centre is a mean and needn't be a level. Weight in a distant band can pull a mark far out, and the centre too.", "Densities of states are of both spins, and are converged to about 5%, except beside narrow peaks and in dips. Those at the Fermi level are averaged over about 0.1 eV, so beside a steep edge they take in its tail.", "The rest of the states lies in shells that aren't named, such as most elements' outer s, or in no orbital, as between the atoms. Most metals' empty p shells aren't projected on, so their neighbours' counts and shares take in part of that weight.", "These states are calculated without spin–orbit coupling, which would split Hf 5d and Ir 5d.", "The remaining notes are on the crystal's structure and ground state.", "r²SCAN puts the magnetic metals Cr, Fe and Co too low in energy beside many of their compounds, so one that has been made can seem unstable, most of all where that element is among its competing phases.", "r²SCAN can give a metal moments that are too large, or that the real one lacks, and can choose the wrong order."], "structure": {"cell": {"a": 4.402, "c": 6.227}, "sites": [["Mg", "1a", 0, 0, 0], ["Hf", "1b", 0.5, 0.5, 0], ["Hf", "1d", 0, 0, 0.5], ["Co", "2g", 0, 0.5, 0.2561], ["Ir", "2g", 0, 0.5, 0.7436], ["Al", "1c", 0.5, 0.5, 0.5]], "relaxed_in": "r²SCAN", "starting_structure": "a calculated one from the Open Quantum Materials Database"}, "values": {"filled_shells": {"Hf 5d": {"electrons_per_atom": 3.2, "centre_eV": -2.88, "lower_mark_eV": -5.2, "upper_mark_eV": -0.7}, "Co 3d": {"electrons_per_atom": 7.9, "centre_eV": -1.82, "lower_mark_eV": -3.5, "upper_mark_eV": -0.8}, "Ir 5d": {"electrons_per_atom": 8.1, "centre_eV": -3.13, "lower_mark_eV": -4.7, "upper_mark_eV": -1.4}, "Al 3p": {"electrons_per_atom": 2.4, "centre_eV": -3.63, "lower_mark_eV": -6.2, "upper_mark_eV": -0.7}}, "states_at_the_fermi_level_per_eV_per_atom": 0.27, "mean_states_per_eV_per_atom_in_ranges_from_the_fermi_level": {"−1.5 to 0 eV": 0.99, "−0.3 to 0 eV": 0.37, "0 to 0.3 eV": 0.23, "0 to 1.5 eV": 0.32}, "shares_at_the_fermi_level_percent": {"Hf 5d": 31, "Co 3d": 22, "Ir 5d": 16, "Al 3p": 9, "the rest": 22}, "states_at_the_fermi_level_per_eV_per_atom_of_its_element": {"Hf 5d": 0.33, "Co 3d": 0.23, "Ir 5d": 0.17, "Al 3p": 0.2}}, "ground_state": {"method": "r²SCAN", "program": "our DFT code", "energy_above_hull_meV_per_atom": 15, "magnetic_order": "antiferromagnetic"}, "notes_on_the_results": {"notes": ["Within 1.5 eV of the Fermi level the density of states, per eV and atom and averaged over about 0.1 eV, is highest (1.76) at −1.25 eV. It stays above half of that from −2.28 to −0.63 eV, which reaches beyond those 1.5 eV. Within 1.5 eV of the Fermi level it is lowest (0.21) at +0.25 eV."]}, "run_times": {"this_property": ["Our DFT code, r²SCAN single point with density of states (16 atoms, 6×6×6 k-mesh, 11×11×11 k-mesh for the density of states, spin-polarised): 3.0 min on 16 vCPUs (AMD EPYC)."]}}